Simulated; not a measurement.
{"formula": "Ta4VRu5", "space_group": "P4/mmm", "property": "Mössbauer parameters", "of": {"nucleus": "99Ru"}, "method": {"name": "r²SCAN", "program": "dft", "known_error": "In our tests its isomer shifts missed 11 measured ones by 0.06 mm/s on average, of a range of 1.9."}, "notes": ["The parameters are for atoms at rest. Velocities are for the γ ray of 89.4 keV. The coupling is eQVzz, for the excited level's tabulated quadrupole moment Q of +231 mb (Stone, IAEA, INDC(NDS)-0833, 2021). A site's number counts its element's sites in the structure's order.", "The isomer shift is against Ru metal, from the density at the nucleus by a straight line that is fitted to the measured shifts of 11 sites. Four of those are complex ions, which we calculated in salts of our own choice. We haven't compared this nucleus's calculated couplings with measured ones.", "Spin–orbit coupling is left out, which can move the gradients at and beside Ta. In our tests it moved some heavy elements' by next to nothing, and Bi's in Bi₂Se₃ by over half."], "values": {"sites": {"Ru1": {"isomer_shift_mm_per_s": 0.03, "quadrupole_coupling_mm_per_s": 0.24, "Vzz_1e21_V_per_m2": 3.1, "asymmetry": 0, "Vzz_axis": "along c"}, "Ru2": {"isomer_shift_mm_per_s": 0.04, "quadrupole_coupling_mm_per_s": -0.34, "Vzz_1e21_V_per_m2": -4.33, "asymmetry": 0, "Vzz_axis": "along c"}, "Ru3": {"isomer_shift_mm_per_s": 0.03, "quadrupole_coupling_mm_per_s": 0.29, "Vzz_1e21_V_per_m2": 3.74, "asymmetry": 0, "Vzz_axis": "along c"}}, "mean_isomer_shift_mm_per_s": 0.04}, "structure": {"cell": {"a": 3.011, "c": 16.839}, "sites": [["Ta", "2g", 0, 0, 0.1934], ["Ta", "2g", 0, 0, 0.3981], ["V", "1a", 0, 0, 0], ["Ru", "1d", 0.5, 0.5, 0.5], ["Ru", "2h", 0.5, 0.5, 0.0855], ["Ru", "2h", 0.5, 0.5, 0.3007]], "relaxed_in": "r²SCAN", "starting_structure": "a calculated one from the Alexandria database"}, "ground_state": {"method": "r²SCAN", "program": "dft", "energy_above_hull_meV_per_atom": 79, "magnetic_order": "none"}, "notes_on_the_results": {"notes": ["By Löwdin's projections, Ru1's d orbitals hold 7.34 electrons, and dxy + dx²−y² − (dxz + dyz)/2 − dz² is −0.06, with z along the axis of Vzz; Ru2's d orbitals hold 7.32 electrons, and dxy + dx²−y² − (dxz + dyz)/2 − dz² is −0.08, with z along the axis of Vzz; Ru3's d orbitals hold 7.34 electrons, and dxy + dx²−y² − (dxz + dyz)/2 − dz² is −0.06, with z along the axis of Vzz. These counts move charge from anions to cations, so they compare only between sites with like neighbours, and to about 0.03 electron. A positive imbalance makes Vzz more positive, but uneven p orbitals, which aren't counted, often outweigh it."]}, "run_times": {"this_property": ["r²SCAN single point with electric field gradients, 2 runs (10 atoms): 11 s (1,350 k-points) and 26 s (2,646 k-points) on 16 vCPUs (AMD EPYC).", "r²SCAN single point (10 atoms, 576 k-points): 26 s on 4 vCPUs (Intel Xeon).", "Together these used 12 vCPU-minutes."]}}